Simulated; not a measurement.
{"formula": "Sr3Ti2O5F4", "space_group": "I4/mmm", "property": "Seebeck coefficient against doping and temperature", "of": {"carriers": "holes"}, "method": {"name": "Boltzmann equation at a constant relaxation time, on HSE06's bands with spin–orbit coupling, as our own script fitted them to its levels and r²SCAN's", "program": "The DFT code and BoltzTraP2 26.3.1", "known_error": "In our only tests with gaps over 1 eV in r²SCAN, on three oxides and TiCoSb, whose gaps reach 2.2 eV, it fell short of all 14 measured coefficients, typically by a third. Our checks add no k-points between the lines that a note describes, so a value can occasionally be off by several times what they show, above all where many bands cross near an edge, as in a supercell."}, "notes": ["Each mass is that of one parabolic band with as many holes and the same conductivity or Seebeck coefficient.", "While one sign of carrier conducts, the coefficient depends on how the relaxation time changes with energy, and not on its length. The second set of values has scattering in proportion to the density of states, which in doped crystals missed measurements by more, nearly always falling short, and sometimes had the wrong sign.", "The highest power factor is sought among the dopings of 10¹⁷ to 10²¹ per cm³ that give the coefficient the carriers' own sign, and leave the Fermi level within 0.5 eV of the gap.", "Doping only moves the Fermi level in the static crystal's bands, which is crude at 10²¹ per cm³. Phonon drag and polarons are left out, and whether the crystal can be so doped or so heated isn't calculated.", "The remaining notes are on the crystal's structure and ground state.", "The gap in r²SCAN is typically 20 to 30% too narrow, by our tests."], "caution": "Some of these results are doubtful; see the notes after them.", "structure": {"cell": {"a": 3.889, "c": 23.202}, "sites": [["Sr", "2a", 0, 0, 0], ["Sr", "4e", 0, 0, 0.186], ["Ti", "4e", 0, 0, 0.4174], ["O", "2b", 0, 0, 0.5], ["O", "8g", 0, 0.5, 0.0845], ["F", "4d", 0, 0.5, 0.25], ["F", "4e", 0, 0, 0.3329]], "relaxed_in": "r²SCAN", "starting_structure": "a calculated one from the Open Quantum Materials Database"}, "values": {"net_doping_per_cm3": [1e+18, 1e+19, 1e+20, 1e+21], "seebeck_coefficient_microvolt_per_K": {"300 K": [591, 393, 203, 50], "600 K": [669, 471, 275, 92], "900 K": [710, 511, 314, 124]}, "seebeck_coefficient_with_scattering_by_density_of_states_microvolt_per_K": {"300 K": [551, 353, 166, 48], "600 K": [642, 444, 251, 86], "900 K": [690, 492, 296, 113]}, "seebeck_coefficient_by_axis_microvolt_per_K": {"a": {"300 K": [591, 393, 203, 50], "600 K": [669, 471, 275, 92], "900 K": [710, 511, 314, 124]}, "c": {"300 K": [null, null, null, null], "600 K": [null, null, null, null], "900 K": [null, null, null, null]}}, "conductivity_over_relaxation_time_1e18_per_ohm_m_s": {"300 K": [0.02, 0.2, 2.0, 18], "600 K": [0.019, 0.19, 1.9, 18], "900 K": [0.019, 0.19, 1.9, 18]}, "conductivity_over_relaxation_time_by_axis_1e18_per_ohm_m_s": {"a": {"300 K": [0.031, 0.31, 3.0, 28], "600 K": [0.029, 0.29, 2.9, 27], "900 K": [0.028, 0.28, 2.8, 27]}, "c": {"300 K": [null, null, null, null], "600 K": [null, null, null, null], "900 K": [null, null, null, null]}}, "fermi_level_below_the_valence_band_top_eV": {"300 K": [-0.12, -0.06, 0.01, 0.16], "600 K": [-0.29, -0.17, -0.04, 0.16], "900 K": [-0.47, -0.29, -0.1, 0.15]}, "conductivity_mass_in_electron_masses": {"300 K": [1.4, 1.4, 1.4, 1.5], "600 K": [1.5, 1.5, 1.5, 1.5], "900 K": [1.5, 1.5, 1.5, 1.6]}, "seebeck_mass_in_electron_masses": {"300 K": [2.1, 2.1, 2.1, 1.7], "600 K": [2.0, 1.9, 1.9, 1.6], "900 K": [1.8, 1.8, 1.8, 1.6]}, "highest_power_factor_over_relaxation_time_1e10_W_per_m_K2_s": {"300 K": 9.1, "600 K": 20, "900 K": 29}, "doping_at_that_power_factor_per_cm3": {"300 K": 2e+20, "600 K": 4e+20, "900 K": 6e+20}, "seebeck_coefficient_at_that_power_factor_microvolt_per_K": {"300 K": 146, "600 K": 161, "900 K": 166}, "gap_of_these_bands_eV": 3.09}, "ground_state": {"method": "r²SCAN", "program": "dft", "energy_above_hull_meV_per_atom": 53, "magnetic_order": "none"}, "notes_on_the_results": {"notes": ["The bands are r²SCAN's, corrected by a fit to HSE06's own levels at 36 k-points. Near the edges the fit misses a point that is left out of it by about 3 meV, on average.", "The bands have a gap of 3.09 eV, against a gap of 2.02 eV in r²SCAN with spin–orbit coupling.", "Within 0.3 eV of their top, the valence bands have maxima at the zone-boundary point k = (0.5, 0.5, 0) (one valley) and at the zone-boundary point k = (0.5, 0.5, 0.5) (one valley, 0.05 eV lower). Here k is in the reciprocal axes of the conventional cell. Valleys with a barrier of under 15 meV between them count as one. Where two bands cross, the interpolation can make the crossing look like a valley.", "The sums count the calculated bands' states within 1.2 eV of the band edges, with BoltzTraP2's limit on the Fermi function's argument (fd._FD_XMAX) set to 60. For the second set, our script finds the mean squared velocity at each energy in bins of 0.005 meV, on up to eight randomly shifted k-meshes.", "BoltzTraP2 interpolated the bands from 510 k-points that symmetry leaves distinct, and misses further points near the edges by about 3 meV. The crystal's lattice planes lie up to 11.6 Å apart, so each k-point near a band edge was put on a line of 16 across the zone, at right angles to those planes. As a check, the sums were repeated with lines of half as many, and with a Fourier series that is smoother from one line to the next, each time with other random shifts. That changes the given tables of Seebeck coefficients and conductivities by 5% or less, with a coefficient's size taken as at least 86 μV/K and at most 500. Any that it changes by over 5%, or doesn't give, is null, as is an axis's coefficient wherever its conductivity is. So is any mass or power factor that rests on one, or itself changes by over 10%, or whose best doping isn't settled. The values along an axis are null wherever it conducts under 2% as well as the best, since the fit's errors of a few meV can exceed the bands' own dispersion along it.", "The values without an axis are for grains of all orientations side by side. It can conduct under 5% as well along c as it does at best, so the coefficient there is of little use."]}, "run_times": {"this_property": ["r²SCAN+SOC single point with band energies, 3 runs (14 atoms, 49 k-points): from 14 s (bands at 35 k-points) to 35 s (bands at 127 k-points) on 16 vCPUs (AMD EPYC), summing to 63 s.", "r²SCAN+SOC single point with band energies (14 atoms, 49 k-points, bands at 6 k-points): 19 s on 4 vCPUs (AMD EPYC).", "Gaussian-process model of a hybrid's correction to the bands, 3 runs: 1 s each on 4 vCPUs (Intel Xeon), summing to 3 s.", "HSE06+SOC single point with band energies, 2 runs (14 atoms, 25 k-points, light settings): 71 s (bands at 18 k-points) and 75 s (bands at 12 k-points) on 16 vCPUs (AMD EPYC).", "r²SCAN+SOC single point with band energies, 3 runs (14 atoms, 49 k-points): from 45 s to 59 s (both of those: bands at 122 k-points) on 16 vCPUs (Intel Xeon), summing to 2.6 min.", "BoltzTraP2, band interpolation and Boltzmann transport, 3 runs (14 atoms, 8 bands): from 12 s (510 irreducible k-points) to 17 s (282 irreducible k-points) on 4 vCPUs (AMD EPYC), summing to 41 s.", "BoltzTraP2, band interpolation and search for valleys (14 atoms, 8 bands, 149 irreducible k-points): 3 s on 4 vCPUs (AMD EPYC).", "Together these used 1.7 vCPU-hours."]}}